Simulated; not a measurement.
{"series": "Core levels of the products of the adsorption of HfCp(NMe2)3 on hydroxylated HfO₂", "what_changes": "its form and face", "about": "These values are gathered from the members' own records, and the series may have further members that aren't given here. A pair of members is compared in the methods that have both. The methods disagree on it if two put it in opposite orders, each by more than any stated margin, and it's otherwise too close to tell if one is within that margin. Signs are counted likewise. A percentage is null where the mean size is within the margin. Agreement between methods doesn't show that they're right.", "quantities": [{"quantity": "Hf 4f7/2 binding energy from the clean face's vacuum level, in eV", "methods_and_checks": ["Plane-wave PAW DFT in VASP 6.6.1, as the difference of total energies with and without a core hole, corrected on a surface for the hole's periodic images. Each functional takes the same structure, which r²SCAN+rVV10 in our DFT code relaxed, mostly from a learned potential's proposal. Each element's binding energies are tied to one measured line, so the functionals' agreement on their size shows little, and it's their changes between members that test them. The runs have a frozen core, and on our test molecules r²SCAN's 2p shifts of Al, Si, P and S were on average 6 to 7% larger than all-electron PySCF's, by up to 0.6 eV, and some metals' were off by as large a share or more. A small shift whose initial- and final-state parts nearly cancel can be off by a larger one. A member with unlike atoms of an element gives the sort that its note names. Unless the quantity names an element, that atom can be of another element from one member to the next, as the one that binds comes first. Outside metals each face has its own zero, its vacuum level, so a change of binding energy between faces includes that of their potentials, and spectra wouldn't show it as it stands. Members can differ in their site and coverage, and their own records have the known errors."], "members": [{"member": "hydroxylated monoclinic HfO₂(001), with 7.6 bridging OH per nm²", "note": "4f7/2 of Hf in C11H24HfN3, bonded to 3 N and 5 C, and to O of the surface; its sort is unchecked against measurements", "r²SCAN": 21.8, "HSE06": 21.82, "PBEsol": 21.42}, {"member": "amorphous HfO₂ with 6.7 OH per nm²", "note": "4f7/2 of Hf in C11H24HfN3, bonded to 3 N and 5 C, and to 2 O of the surface; its sort is unchecked against measurements", "r²SCAN": 19.95, "HSE06": 19.93, "PBEsol": 19.6}], "agreement": {"margin": 0.1, "all methods": {"on_each_member's_sign": {"agree": 2, "disagree": 0}, "on_each_pair's_order": {"agree": 1, "disagree": 0}}, "HSE06 against r²SCAN": {"on_each_member's_sign": {"agree": 2, "disagree": 0}, "on_each_pair's_order": {"agree": 1, "disagree": 0}, "mean_difference": 0.0, "mean_absolute_difference_as_percent_of_the_mean_size": 0.1, "mean_absolute_difference_in_changes_between_members_as_percent_of_their_mean_size": 2.2}, "PBEsol against r²SCAN": {"on_each_member's_sign": {"agree": 2, "disagree": 0}, "on_each_pair's_order": {"agree": 1, "disagree": 0}, "mean_difference": -0.365, "mean_absolute_difference_as_percent_of_the_mean_size": 1.7, "mean_absolute_difference_in_changes_between_members_as_percent_of_their_mean_size": 1.6}}}, {"quantity": "shift from free HfCp(NMe2)3's Hf bonded to 3 N and 5 C, in eV", "methods_and_checks": ["Plane-wave PAW DFT in VASP 6.6.1, as the difference of total energies with and without a core hole, corrected on a surface for the hole's periodic images. Each functional takes the same structure, which r²SCAN+rVV10 in our DFT code relaxed, mostly from a learned potential's proposal. Each element's binding energies are tied to one measured line, so the functionals' agreement on their size shows little, and it's their changes between members that test them. The runs have a frozen core, and on our test molecules r²SCAN's 2p shifts of Al, Si, P and S were on average 6 to 7% larger than all-electron PySCF's, by up to 0.6 eV, and some metals' were off by as large a share or more. A small shift whose initial- and final-state parts nearly cancel can be off by a larger one. A member with unlike atoms of an element gives the sort that its note names. Unless the quantity names an element, that atom can be of another element from one member to the next, as the one that binds comes first. Outside metals each face has its own zero, its vacuum level, so a change of binding energy between faces includes that of their potentials, and spectra wouldn't show it as it stands. Members can differ in their site and coverage, and their own records have the known errors."], "members": [{"member": "hydroxylated monoclinic HfO₂(001), with 7.6 bridging OH per nm²", "note": "4f7/2 of Hf in C11H24HfN3, bonded to 3 N and 5 C, and to O of the surface; counted from free HfCp(NMe2)3's Hf bonded to 3 N and 5 C; its sort is unchecked against measurements", "r²SCAN": 1.35, "HSE06": 1.44, "PBEsol": 1.25}, {"member": "amorphous HfO₂ with 6.7 OH per nm²", "note": "4f7/2 of Hf in C11H24HfN3, bonded to 3 N and 5 C, and to 2 O of the surface; counted from free HfCp(NMe2)3's Hf bonded to 3 N and 5 C; its sort is unchecked against measurements", "r²SCAN": -0.5, "HSE06": -0.46, "PBEsol": -0.57}], "agreement": {"margin": 0.1, "all methods": {"on_each_member's_sign": {"agree": 2, "disagree": 0}, "on_each_pair's_order": {"agree": 1, "disagree": 0}}, "HSE06 against r²SCAN": {"on_each_member's_sign": {"agree": 2, "disagree": 0}, "on_each_pair's_order": {"agree": 1, "disagree": 0}, "mean_difference": 0.065, "mean_absolute_difference_as_percent_of_the_mean_size": 7.0, "mean_absolute_difference_in_changes_between_members_as_percent_of_their_mean_size": 2.7}, "PBEsol against r²SCAN": {"on_each_member's_sign": {"agree": 2, "disagree": 0}, "on_each_pair's_order": {"agree": 1, "disagree": 0}, "mean_difference": -0.085, "mean_absolute_difference_as_percent_of_the_mean_size": 9.2, "mean_absolute_difference_in_changes_between_members_as_percent_of_their_mean_size": 1.6}}}, {"quantity": "N 1s binding energy from the clean face's vacuum level, in eV", "methods_and_checks": ["Plane-wave PAW DFT in VASP 6.6.1, as the difference of total energies with and without a core hole, corrected on a surface for the hole's periodic images. Each functional takes the same structure, which r²SCAN+rVV10 in our DFT code relaxed, mostly from a learned potential's proposal. Each element's binding energies are tied to one measured line, so the functionals' agreement on their size shows little, and it's their changes between members that test them. The runs have a frozen core, and on our test molecules r²SCAN's 2p shifts of Al, Si, P and S were on average 6 to 7% larger than all-electron PySCF's, by up to 0.6 eV, and some metals' were off by as large a share or more. A small shift whose initial- and final-state parts nearly cancel can be off by a larger one. A member with unlike atoms of an element gives the sort that its note names. Unless the quantity names an element, that atom can be of another element from one member to the next, as the one that binds comes first. Outside metals each face has its own zero, its vacuum level, so a change of binding energy between faces includes that of their potentials, and spectra wouldn't show it as it stands. Members can differ in their site and coverage, and their own records have the known errors."], "members": [{"member": "hydroxylated monoclinic HfO₂(001), with 7.6 bridging OH per nm²", "note": "1s of N in C11H24HfN3, bonded to 2 C and Hf, and to Hf of the surface; its sort is unchecked against measurements", "r²SCAN": 403.35, "HSE06": 403.46, "PBEsol": 403.47}, {"member": "amorphous HfO₂ with 6.7 OH per nm²", "note": "1s of N in C11H24HfN3, bonded to H, 2 C and Hf; its sort is unchecked against measurements", "r²SCAN": 403.47, "HSE06": 403.51, "PBEsol": 403.48}], "agreement": {"margin": 0.1, "all methods": {"on_each_member's_sign": {"agree": 2, "disagree": 0}, "on_each_pair's_order": {"agree": 0, "disagree": 0, "too_close_to_tell": 1}}, "HSE06 against r²SCAN": {"on_each_member's_sign": {"agree": 2, "disagree": 0}, "on_each_pair's_order": {"agree": 0, "disagree": 0, "too_close_to_tell": 1}, "mean_difference": 0.075, "mean_absolute_difference_as_percent_of_the_mean_size": 0.0, "mean_absolute_difference_in_changes_between_members_as_percent_of_their_mean_size": 58.3}, "PBEsol against r²SCAN": {"on_each_member's_sign": {"agree": 2, "disagree": 0}, "on_each_pair's_order": {"agree": 0, "disagree": 0, "too_close_to_tell": 1}, "mean_difference": 0.065, "mean_absolute_difference_as_percent_of_the_mean_size": 0.0, "mean_absolute_difference_in_changes_between_members_as_percent_of_their_mean_size": 91.7}}}, {"quantity": "shift from free HfCp(NMe2)3's N bonded to 2 C and Hf, in eV", "methods_and_checks": ["Plane-wave PAW DFT in VASP 6.6.1, as the difference of total energies with and without a core hole, corrected on a surface for the hole's periodic images. Each functional takes the same structure, which r²SCAN+rVV10 in our DFT code relaxed, mostly from a learned potential's proposal. Each element's binding energies are tied to one measured line, so the functionals' agreement on their size shows little, and it's their changes between members that test them. The runs have a frozen core, and on our test molecules r²SCAN's 2p shifts of Al, Si, P and S were on average 6 to 7% larger than all-electron PySCF's, by up to 0.6 eV, and some metals' were off by as large a share or more. A small shift whose initial- and final-state parts nearly cancel can be off by a larger one. A member with unlike atoms of an element gives the sort that its note names. Unless the quantity names an element, that atom can be of another element from one member to the next, as the one that binds comes first. Outside metals each face has its own zero, its vacuum level, so a change of binding energy between faces includes that of their potentials, and spectra wouldn't show it as it stands. Members can differ in their site and coverage, and their own records have the known errors."], "members": [{"member": "hydroxylated monoclinic HfO₂(001), with 7.6 bridging OH per nm²", "note": "1s of N in C11H24HfN3, bonded to 2 C and Hf, and to Hf of the surface; counted from free HfCp(NMe2)3's N bonded to 2 C and Hf (the mean of 3 such atoms, at 402.88 eV in r²SCAN, which lie from 402.71 to 402.98); its sort is unchecked against measurements", "r²SCAN": 0.48, "HSE06": 0.59, "PBEsol": 0.39}, {"member": "amorphous HfO₂ with 6.7 OH per nm²", "note": "1s of N in C11H24HfN3, bonded to H, 2 C and Hf; counted from free HfCp(NMe2)3's N bonded to 2 C and Hf (the mean of 3 such atoms, at 402.88 eV in r²SCAN, which lie from 402.71 to 402.98); its sort is unchecked against measurements", "r²SCAN": 0.6, "HSE06": 0.64, "PBEsol": 0.4}], "agreement": {"margin": 0.1, "all methods": {"on_each_member's_sign": {"agree": 2, "disagree": 0}, "on_each_pair's_order": {"agree": 0, "disagree": 0, "too_close_to_tell": 1}}, "HSE06 against r²SCAN": {"on_each_member's_sign": {"agree": 2, "disagree": 0}, "on_each_pair's_order": {"agree": 0, "disagree": 0, "too_close_to_tell": 1}, "mean_difference": 0.075, "mean_absolute_difference_as_percent_of_the_mean_size": 13.9, "mean_absolute_difference_in_changes_between_members_as_percent_of_their_mean_size": 58.3}, "PBEsol against r²SCAN": {"on_each_member's_sign": {"agree": 2, "disagree": 0}, "on_each_pair's_order": {"agree": 0, "disagree": 0, "too_close_to_tell": 1}, "mean_difference": -0.145, "mean_absolute_difference_as_percent_of_the_mean_size": 26.9, "mean_absolute_difference_in_changes_between_members_as_percent_of_their_mean_size": 91.7}}}, {"quantity": "C 1s binding energy from the clean face's vacuum level, in eV", "methods_and_checks": ["Plane-wave PAW DFT in VASP 6.6.1, as the difference of total energies with and without a core hole, corrected on a surface for the hole's periodic images. Each functional takes the same structure, which r²SCAN+rVV10 in our DFT code relaxed, mostly from a learned potential's proposal. Each element's binding energies are tied to one measured line, so the functionals' agreement on their size shows little, and it's their changes between members that test them. The runs have a frozen core, and on our test molecules r²SCAN's 2p shifts of Al, Si, P and S were on average 6 to 7% larger than all-electron PySCF's, by up to 0.6 eV, and some metals' were off by as large a share or more. A small shift whose initial- and final-state parts nearly cancel can be off by a larger one. A member with unlike atoms of an element gives the sort that its note names. Unless the quantity names an element, that atom can be of another element from one member to the next, as the one that binds comes first. Outside metals each face has its own zero, its vacuum level, so a change of binding energy between faces includes that of their potentials, and spectra wouldn't show it as it stands. Members can differ in their site and coverage, and their own records have the known errors."], "members": [{"member": "hydroxylated monoclinic HfO₂(001), with 7.6 bridging OH per nm²", "note": "1s of C in C11H24HfN3, bonded to 3 H and N; the mean of 2 at 290.37 and 4 at 291.00 in r²SCAN; its sort is unchecked against measurements", "r²SCAN": 290.79, "HSE06": 290.86, "PBEsol": 290.69}, {"member": "amorphous HfO₂ with 6.7 OH per nm²", "note": "1s of C in C11H24HfN3, bonded to 3 H and N; its sort is unchecked against measurements", "r²SCAN": 289.35, "HSE06": 289.38, "PBEsol": 289.3}], "agreement": {"margin": 0.1, "all methods": {"on_each_member's_sign": {"agree": 2, "disagree": 0}, "on_each_pair's_order": {"agree": 1, "disagree": 0}}, "HSE06 against r²SCAN": {"on_each_member's_sign": {"agree": 2, "disagree": 0}, "on_each_pair's_order": {"agree": 1, "disagree": 0}, "mean_difference": 0.05, "mean_absolute_difference_as_percent_of_the_mean_size": 0.0, "mean_absolute_difference_in_changes_between_members_as_percent_of_their_mean_size": 2.8}, "PBEsol against r²SCAN": {"on_each_member's_sign": {"agree": 2, "disagree": 0}, "on_each_pair's_order": {"agree": 1, "disagree": 0}, "mean_difference": -0.075, "mean_absolute_difference_as_percent_of_the_mean_size": 0.0, "mean_absolute_difference_in_changes_between_members_as_percent_of_their_mean_size": 3.5}}}, {"quantity": "shift from free HfCp(NMe2)3's C bonded to 3 H and N, in eV", "methods_and_checks": ["Plane-wave PAW DFT in VASP 6.6.1, as the difference of total energies with and without a core hole, corrected on a surface for the hole's periodic images. Each functional takes the same structure, which r²SCAN+rVV10 in our DFT code relaxed, mostly from a learned potential's proposal. Each element's binding energies are tied to one measured line, so the functionals' agreement on their size shows little, and it's their changes between members that test them. The runs have a frozen core, and on our test molecules r²SCAN's 2p shifts of Al, Si, P and S were on average 6 to 7% larger than all-electron PySCF's, by up to 0.6 eV, and some metals' were off by as large a share or more. A small shift whose initial- and final-state parts nearly cancel can be off by a larger one. A member with unlike atoms of an element gives the sort that its note names. Unless the quantity names an element, that atom can be of another element from one member to the next, as the one that binds comes first. Outside metals each face has its own zero, its vacuum level, so a change of binding energy between faces includes that of their potentials, and spectra wouldn't show it as it stands. Members can differ in their site and coverage, and their own records have the known errors."], "members": [{"member": "hydroxylated monoclinic HfO₂(001), with 7.6 bridging OH per nm²", "note": "1s of C in C11H24HfN3, bonded to 3 H and N; the mean of 2 at -0.38 and 4 at 0.25 in r²SCAN; counted from free HfCp(NMe2)3's C bonded to 3 H and N; its sort is unchecked against measurements", "r²SCAN": 0.04, "HSE06": 0.09, "PBEsol": -0.04}, {"member": "amorphous HfO₂ with 6.7 OH per nm²", "note": "1s of C in C11H24HfN3, bonded to 3 H and N; counted from free HfCp(NMe2)3's C bonded to 3 H and N; its sort is unchecked against measurements", "r²SCAN": -1.4, "HSE06": -1.38, "PBEsol": -1.43}], "agreement": {"margin": 0.1, "all methods": {"on_each_member's_sign": {"agree": 1, "disagree": 0, "too_close_to_tell": 1}, "on_each_pair's_order": {"agree": 1, "disagree": 0}}, "HSE06 against r²SCAN": {"on_each_member's_sign": {"agree": 1, "disagree": 0, "too_close_to_tell": 1}, "on_each_pair's_order": {"agree": 1, "disagree": 0}, "mean_difference": 0.035, "mean_absolute_difference_as_percent_of_the_mean_size": 4.9, "mean_absolute_difference_in_changes_between_members_as_percent_of_their_mean_size": 2.1}, "PBEsol against r²SCAN": {"on_each_member's_sign": {"agree": 1, "disagree": 0, "too_close_to_tell": 1}, "on_each_pair's_order": {"agree": 1, "disagree": 0}, "mean_difference": -0.055, "mean_absolute_difference_as_percent_of_the_mean_size": 7.6, "mean_absolute_difference_in_changes_between_members_as_percent_of_their_mean_size": 3.5}}}, {"quantity": "shift from free HfCp(NMe2)3's C bonded to H, 2 C and Hf, in eV", "methods_and_checks": ["Plane-wave PAW DFT in VASP 6.6.1, as the difference of total energies with and without a core hole, corrected on a surface for the hole's periodic images. Each functional takes the same structure, which r²SCAN+rVV10 in our DFT code relaxed, mostly from a learned potential's proposal. Each element's binding energies are tied to one measured line, so the functionals' agreement on their size shows little, and it's their changes between members that test them. The runs have a frozen core, and on our test molecules r²SCAN's 2p shifts of Al, Si, P and S were on average 6 to 7% larger than all-electron PySCF's, by up to 0.6 eV, and some metals' were off by as large a share or more. A small shift whose initial- and final-state parts nearly cancel can be off by a larger one. A member with unlike atoms of an element gives the sort that its note names. Unless the quantity names an element, that atom can be of another element from one member to the next, as the one that binds comes first. Outside metals each face has its own zero, its vacuum level, so a change of binding energy between faces includes that of their potentials, and spectra wouldn't show it as it stands. Members can differ in their site and coverage, and their own records have the known errors."], "members": [{"member": "hydroxylated monoclinic HfO₂(001), with 7.6 bridging OH per nm²", "note": "1s of C in C11H24HfN3, bonded to H, 2 C and Hf; counted from free HfCp(NMe2)3's C bonded to H, 2 C and Hf; its sort is unchecked against measurements", "r²SCAN": 0.1, "HSE06": 0.13, "PBEsol": 0.04}, {"member": "amorphous HfO₂ with 6.7 OH per nm²", "note": "1s of C in C11H24HfN3, bonded to H, 2 C and Hf; counted from free HfCp(NMe2)3's C bonded to H, 2 C and Hf; its sort is unchecked against measurements", "r²SCAN": -1.66, "HSE06": -1.66, "PBEsol": -1.68}], "agreement": {"margin": 0.1, "all methods": {"on_each_member's_sign": {"agree": 1, "disagree": 0, "too_close_to_tell": 1}, "on_each_pair's_order": {"agree": 1, "disagree": 0}}, "HSE06 against r²SCAN": {"on_each_member's_sign": {"agree": 1, "disagree": 0, "too_close_to_tell": 1}, "on_each_pair's_order": {"agree": 1, "disagree": 0}, "mean_difference": 0.015, "mean_absolute_difference_as_percent_of_the_mean_size": 1.7, "mean_absolute_difference_in_changes_between_members_as_percent_of_their_mean_size": 1.7}, "PBEsol against r²SCAN": {"on_each_member's_sign": {"agree": 1, "disagree": 0, "too_close_to_tell": 1}, "on_each_pair's_order": {"agree": 1, "disagree": 0}, "mean_difference": -0.04, "mean_absolute_difference_as_percent_of_the_mean_size": 4.5, "mean_absolute_difference_in_changes_between_members_as_percent_of_their_mean_size": 2.3}}}, {"quantity": "shift from the substrate's own line, of a surface atom that the species has changed, in eV", "methods_and_checks": ["Plane-wave PAW DFT in VASP 6.6.1, as the difference of total energies with and without a core hole, corrected on a surface for the hole's periodic images. Each functional takes the same structure, which r²SCAN+rVV10 in our DFT code relaxed, mostly from a learned potential's proposal. Each element's binding energies are tied to one measured line, so the functionals' agreement on their size shows little, and it's their changes between members that test them. The runs have a frozen core, and on our test molecules r²SCAN's 2p shifts of Al, Si, P and S were on average 6 to 7% larger than all-electron PySCF's, by up to 0.6 eV, and some metals' were off by as large a share or more. A small shift whose initial- and final-state parts nearly cancel can be off by a larger one. A member with unlike atoms of an element gives the sort that its note names. Unless the quantity names an element, that atom can be of another element from one member to the next, as the one that binds comes first. Outside metals each face has its own zero, its vacuum level, so a change of binding energy between faces includes that of their potentials, and spectra wouldn't show it as it stands. Members can differ in their site and coverage, and their own records have the known errors."], "members": [{"member": "hydroxylated monoclinic HfO₂(001), with 7.6 bridging OH per nm²", "note": "4f7/2 of surface Hf bonded to 6 O, and to N of the species; its sort is unchecked against measurements", "r²SCAN": 0.2, "HSE06": 0.22, "PBEsol": 0.17}, {"member": "amorphous HfO₂ with 6.7 OH per nm²", "note": "1s of surface O bonded to 2 Hf, and to Hf of the species; its sort is unchecked against measurements", "r²SCAN": -0.07, "HSE06": -0.08, "PBEsol": -0.11}], "agreement": {"margin": 0.1, "all methods": {"on_each_member's_sign": {"agree": 1, "disagree": 0, "too_close_to_tell": 1}, "on_each_pair's_order": {"agree": 1, "disagree": 0}}, "HSE06 against r²SCAN": {"on_each_member's_sign": {"agree": 1, "disagree": 0, "too_close_to_tell": 1}, "on_each_pair's_order": {"agree": 1, "disagree": 0}, "mean_difference": 0.005, "mean_absolute_difference_as_percent_of_the_mean_size": 11.1, "mean_absolute_difference_in_changes_between_members_as_percent_of_their_mean_size": 11.1}, "PBEsol against r²SCAN": {"on_each_member's_sign": {"agree": 1, "disagree": 0, "too_close_to_tell": 1}, "on_each_pair's_order": {"agree": 1, "disagree": 0}, "mean_difference": -0.035, "mean_absolute_difference_as_percent_of_the_mean_size": 25.9, "mean_absolute_difference_in_changes_between_members_as_percent_of_their_mean_size": 3.7}}}]}